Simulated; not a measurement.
{"material": "amorphous Al₇₄P₁₆Si₁₀ oxide", "family": "silicate glasses and oxynitrides", "design": {"base": "Al", "second": "P", "second_percent": 16, "third": "Si", "third_percent": 10, "fourth": null, "fourth_percent": 0, "nitrogen": 0}, "nominal_atomic_percent": {"Al": 27.31, "O": 63.1, "P": 5.9, "Si": 3.69}, "method": "One cell of this glass, which learned potentials quenched from the melt and DFT then relaxed. One cell's values scatter about the glass's. Springs kept the hot anions from pairing. So fast a quench leaves more disorder than a real glass has, and the composition may really crystallise or unmix. VASP then calculated the cells in r²SCAN+rVV10 at one k-point, without spin. A cell counts as relaxed if no force is over 0.15 eV/Å. A learned potential proposes how the ions follow a strain or a field, and directions in which it slides are pinned. That can leave one cell's modulus a fifth too high. The moduli are Voigt's averages, an upper bound. Neighbours are counted within 1.32 times the cation's usual distance to its three nearest anions, and their means are over the cations. The mean bond length averages each kind of bond's median. The formation energy is from the elements' crystals and molecules, whose runs had their own cutoff and k-meshes, with no correction. The electrons' responses are plain r²SCAN's. The spectrum is of independent electrons on a finer mesh, with the empty bands raised by HSE06's shift. Tauc's line is fitted where α is 30,000 to 200,000 per cm, and no gap is given where it ends well below the cells' lowest transitions. The index is at 633 nm, from ε∞ in a finite field, with that spectrum's dispersion.", "check_against_measurements": {"summary": "Against measurements on dense films and bulk glasses of oxides and oxynitrides, this method's mean error, and its root-mean-square error in a change, were: density 1% low and 5% (45 cases); Young's modulus 18% low and 21% (29 cases); index 1% high and 3% (34 cases); dielectric constant κ 3% low and 37% (76 cases); Tauc gap 13% low and 23% (31 cases, and 1 with no value). Over amorphous materials of all sorts, they were 1% high and 2% for 50 bond lengths, and 1% high and 13% for 53 coordination numbers. No formation energy or thermal conductivity was compared.", "properties": {"density": {"bar": "met", "least_change_taken_as_resolved": "12%"}, "Young's modulus": {"bar": "missed, with an error in a change of 21% (23% among films), against a bar of 11% and 64% for predicting no change", "least_change_taken_as_resolved": "26%"}, "refractive index": {"bar": "missed, with an error in a change of 4.1% among films, against a bar of 3.5% and 19% for predicting no change", "least_change_taken_as_resolved": "7%"}, "dielectric constant κ": {"bar": "missed, with an error in a change of 37% (45% among films), against a bar of 15% and 90% for predicting no change", "least_change_taken_as_resolved": "45%"}, "Tauc gap": {"bar": "missed, with an error in a change of 23%, against a bar of 9% and 39% for predicting no change", "least_change_taken_as_resolved": "26%"}, "mean bond length": {"bar": "missed, with an error in a change of 2.7% among films, against a bar of 2% and 22% for predicting no change", "least_change_taken_as_resolved": "4%"}, "mean coordination number": {"bar": "missed, with an error in a change of 13% (15% among films), against a bar of 10% and 69% for predicting no change", "least_change_taken_as_resolved": "17%"}}}, "atoms_in_the_cell": {"Al": 28, "O": 65, "P": 6, "Si": 4}, "density_g_per_cm3": 2.991, "youngs_modulus_gpa": 122.709, "mean_coordination": 4.395, "mean_bond_length_angstrom": 1.743, "formation_energy_ev_per_atom": -3.034, "static_dielectric_constant": 7.145, "refractive_index": 1.625, "tauc_gap_ev": 6.139, "bulk_modulus_gpa": 78.369, "shear_modulus_gpa": 49.518, "electronic_dielectric_constant": 2.606, "hse06_gap_between_levels_at_gamma_ev": 5.04, "failures": [], "structure_from_the_learned_potential": {"cubic_cell_side_angstrom": 10.508, "positions_angstrom": {"Al": [[1.992, 2.665, 8.165], [4.05, 1.086, 9.757], [7.663, 4.593, 7.759], [5.797, 10.499, 8.061], [7.802, 8.464, 4.108], [5.004, 8.819, 5.509], [1.026, 1.687, 5.077], [9.631, 2.09, 7.056], [5.213, 2.571, 1.853], [5.782, 9.799, 0.962], [1.52, 5.772, 1.922], [3.37, 10.268, 4.004], [7.009, 7.477, 8.091], [9.284, 6.8, 6.154], [7.911, 9.848, 6.488], [0.197, 8.058, 1.99], [0.648, 3.28, 0.664], [2.872, 8.78, 0.928], [8.896, 5.778, 3.194], [4.509, 5.884, 6.956], [5.853, 1.385, 5.269], [4.573, 6.811, 9.978], [10.165, 9.506, 7.853], [7.553, 1.694, 1.647], [3.895, 6.757, 4.059], [2.783, 10.44, 7.046], [2.106, 7.944, 8.561], [3.399, 3.839, 10.076]], "O": [[9.455, 5.216, 8.66], [5.141, 6.327, 2.886], [0.767, 1.598, 1.308], [4.244, 2.514, 0.334], [5.176, 10.227, 9.791], [1.806, 3.032, 9.878], [6.775, 8.655, 5.534], [9.514, 9.471, 9.463], [7.96, 1.505, 10.427], [4.845, 6.911, 5.576], [9.402, 3.396, 0.538], [9.291, 8.441, 6.754], [8.873, 0.926, 2.551], [3.708, 5.432, 10.501], [7.007, 9.208, 7.986], [0.449, 6.168, 6.09], [9.346, 0.353, 7.12], [3.095, 4.95, 6.074], [9.537, 7.864, 0.753], [10.475, 6.315, 2.613], [2.705, 0.786, 2.715], [3.265, 8.082, 9.845], [8.854, 4.3, 4.021], [1.751, 3.067, 4.337], [3.598, 3.594, 8.27], [6.789, 3.231, 1.785], [9.7, 2.113, 5.174], [4.377, 9.634, 7.054], [5.782, 4.409, 7.325], [4.111, 3.255, 3.019], [7.512, 9.393, 0.5], [7.076, 2.346, 4.486], [2.711, 0.241, 0.274], [0.93, 2.221, 6.872], [1.74, 3.999, 1.906], [0.36, 0.318, 3.996], [7.79, 6.229, 7.051], [7.537, 6.056, 2.101], [6.692, 8.284, 2.747], [1.215, 9.625, 1.618], [4.633, 2.38, 6.048], [1.899, 7.422, 1.564], [5.967, 0.849, 1.807], [6.709, 0.669, 6.618], [5.817, 7.208, 0.657], [2.806, 6.849, 7.424], [7.52, 3.688, 9.275], [2.677, 5.55, 3.448], [1.32, 4.839, 8.132], [8.379, 3.448, 6.599], [5.364, 1.776, 8.498], [9.538, 8.999, 3.025], [9.645, 2.428, 8.804], [8.652, 6.967, 4.5], [5.021, 0.001, 4.54], [8.405, 10.163, 4.635], [7.989, 7.403, 9.524], [0.617, 7.095, 8.965], [5.36, 6.772, 8.375], [0.674, 5.224, 0.075], [2.878, 1.11, 8.341], [2.39, 0.428, 5.412], [4.317, 9.158, 1.735], [1.461, 9.379, 7.766], [3.491, 8.502, 4.333]], "P": [[8.594, 2.772, 9.877], [8.592, 8.57, 10.306], [9.48, 10.477, 3.548], [1.808, 0.552, 1.502], [0.291, 5.601, 9.142], [6.292, 6.92, 2.095]], "Si": [[2.676, 3.848, 3.335], [8.416, 3.09, 4.929], [1.827, 5.677, 6.74], [4.933, 2.986, 7.481]]}}, "structure_relaxed_by_dft": {"cubic_cell_side_angstrom": 10.514, "positions_angstrom": {"Al": [[1.989, 2.693, 8.174], [4.051, 1.096, 9.761], [7.688, 4.602, 7.777], [5.796, 10.504, 8.06], [7.814, 8.467, 4.104], [5.007, 8.831, 5.511], [1.02, 1.698, 5.087], [9.637, 2.092, 7.063], [5.227, 2.571, 1.848], [5.786, 9.804, 0.939], [1.52, 5.782, 1.914], [3.347, 10.29, 4.051], [7.002, 7.477, 8.094], [9.286, 6.806, 6.154], [7.914, 9.855, 6.484], [0.197, 8.065, 1.989], [0.656, 3.277, 0.67], [2.877, 8.781, 0.923], [8.908, 5.776, 3.199], [4.512, 5.886, 6.956], [5.852, 1.393, 5.275], [4.569, 6.824, 9.992], [10.168, 9.515, 7.852], [7.555, 1.674, 1.643], [3.898, 6.776, 4.056], [2.775, 10.451, 7.073], [2.1, 7.947, 8.563], [3.396, 3.852, 10.099]], "O": [[9.46, 5.216, 8.655], [5.148, 6.343, 2.894], [0.79, 1.603, 1.325], [4.251, 2.522, 0.334], [5.176, 10.238, 9.786], [1.812, 3.032, 9.892], [6.779, 8.67, 5.521], [9.51, 9.476, 9.457], [7.973, 1.5, 10.431], [4.837, 6.929, 5.582], [9.417, 3.385, 0.54], [9.301, 8.45, 6.748], [8.872, 0.908, 2.544], [3.675, 5.456, 10.511], [7.004, 9.208, 7.979], [0.436, 6.157, 6.094], [9.349, 0.356, 7.124], [3.098, 4.942, 6.087], [9.538, 7.888, 0.754], [10.48, 6.318, 2.606], [2.713, 0.757, 2.725], [3.26, 8.089, 9.842], [8.875, 4.301, 4.032], [1.755, 3.061, 4.327], [3.606, 3.604, 8.293], [6.81, 3.219, 1.793], [9.704, 2.11, 5.179], [4.369, 9.645, 7.061], [5.796, 4.421, 7.343], [4.117, 3.251, 3.01], [7.506, 9.386, 0.484], [7.08, 2.346, 4.491], [2.727, 0.243, 0.285], [0.927, 2.247, 6.877], [1.746, 4.011, 1.905], [0.356, 0.337, 3.991], [7.796, 6.237, 7.058], [7.542, 6.041, 2.118], [6.716, 8.279, 2.733], [1.211, 9.635, 1.61], [4.642, 2.396, 6.054], [1.892, 7.431, 1.554], [5.964, 0.843, 1.792], [6.709, 0.669, 6.62], [5.842, 7.154, 0.65], [2.797, 6.855, 7.423], [7.538, 3.685, 9.287], [2.686, 5.559, 3.447], [1.318, 4.833, 8.14], [8.385, 3.447, 6.608], [5.366, 1.776, 8.5], [9.556, 9.001, 3.04], [9.652, 2.425, 8.811], [8.658, 6.968, 4.503], [5.006, 0.013, 4.558], [8.415, 10.17, 4.638], [8.0, 7.407, 9.516], [0.615, 7.091, 8.967], [5.355, 6.774, 8.385], [0.663, 5.22, 0.07], [2.87, 1.126, 8.352], [2.368, 0.437, 5.442], [4.351, 9.113, 1.698], [1.455, 9.39, 7.779], [3.482, 8.52, 4.33]], "P": [[8.609, 2.768, 9.887], [8.595, 8.573, 10.304], [9.486, 10.482, 3.55], [1.818, 0.545, 1.51], [0.286, 5.599, 9.145], [6.304, 6.915, 2.095]], "Si": [[2.683, 3.854, 3.334], [8.42, 3.092, 4.936], [1.823, 5.675, 6.741], [4.942, 2.999, 7.493]]}}, "run_times": ["melt and quench on the learned potential PET-MAD-S 1.6 (with VASP's single points, to correct its pressure), 6 runs (100 to 103 atoms): 5,012 to 8,479 s each on 4 vCPUs (AMD EPYC).", "r²SCAN+rVV10 relaxation in VASP, 6 runs (100 to 103 atoms): 224 to 359 s each on 16 vCPUs (AMD EPYC, Intel Xeon).", "r²SCAN response to a field in VASP, 4 runs (100 to 103 atoms): 802 to 1,110 s each on 16 vCPUs (AMD EPYC).", "r²SCAN+rVV10 force constants in VASP, 4 runs (100 to 103 atoms): 434 to 740 s each on 16 vCPUs (AMD EPYC, Intel Xeon).", "r²SCAN+rVV10 elastic constants in VASP, 6 runs (100 to 103 atoms): 522 to 833 s each on 16 vCPUs (AMD EPYC, Intel Xeon).", "HSE06 levels in VASP, 4 runs (100 to 103 atoms): 85 to 148 s each on 16 vCPUs (AMD EPYC, Intel Xeon).", "r²SCAN optical spectrum in VASP, 4 runs (100 to 103 atoms): 532 to 639 s each on 16 vCPUs (AMD EPYC, Intel Xeon)."]}